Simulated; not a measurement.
{"reaction": "[Fe(H₂O)₆]²⁺ + C₂H₄O₇P₂⁴⁻ ⇌ [Fe(C₂H₄O₇P₂)(H₂O)₄]²⁻ + 2 H₂O", "what": "Binding of C₂H₄O₇P₂⁴⁻, to give Fe(II) with 1 × 1-hydroxyethane-1,1-diphosphonate, at a net charge of −2", "ligand": {"name": "1-hydroxyethane-1,1-diphosphonate", "as_a_neutral_molecule": "C₂H₈O₇P₂", "SMILES_without_its_movable_protons,_and_with_its_donors_numbered": "[O-:1]P([O-:2])(=[O:3])C(C)([O-:7])P([O-:4])([O-:5])=[O:6]"}, "about": "An equilibrium in water at 25 °C and infinite dilution, of the sort that decides what wet etches, cleans and polishes dissolve and keep in solution. A complex here has one central atom, and is given in its lowest form found, with whatever number of bound waters that has. Ions and ligands are crossed to fill series, so many of these species would really precipitate, polymerise or react further, or form too slowly to be seen, and none of that is considered.", "series": ["Binding of C₂H₄O₇P₂⁴⁻, to give M(II) with 1 × 1-hydroxyethane-1,1-diphosphonate, at a net charge of −2", "Binding of L, with a charge of −4, to give Fe(II) with 1 × L, at a net charge of −2", "Binding of C₂H₄O₇P₂⁴⁻, to give Fe(II) with n × 1-hydroxyethane-1,1-diphosphonate, at a net charge of +2 − 4n"], "method": {"solvent": "There are two models of the water, both inside a continuum. The fuller one gives each solute 12 explicit outer waters, beyond any that are bound to its centre. The other has no outer waters. The continuum has no hydrogen bonds, and hydrates small or highly charged ions too weakly, so without outer waters a reaction that neutralises charge is often too favourable by many powers of ten.", "structures": "The learned potential OrbMol-v2, with a cheap continuum and corrections from DFT, searched the number of bound waters, the donors, the protons' places, the shape and the conformation. The lowest forms were then relaxed in B3LYP-D4 by PySCF, in C-PCM water with SMD's radii, with def2-SVP on H to F, def2-TZVP on heavier atoms (less the main groups' f functions), and diffuse functions on N, chalcogens and halogens. They were ranked by their free energy in ωB97M-V, the main method, less 8 kJ/mol for each bound water, which is our estimate of its gain from outer waters. The lowest was given outer waters, as were any close second and any likely form with one or two more bound waters, which may last only among outer ones. The lowest of those was then taken, by that method and the potential's vibrations, or by DFT's own where those were in doubt. It's used in every method. The model with no outer waters uses the form from which that cluster was begun, which needn't be its own lowest. Except under its clusters, a species is described below as it is with no outer waters.", "outer_waters": "The learned potential searched about 250 arrangements of the outer waters on that form, and B3LYP-D4 relaxed the whole of the likeliest cluster in which the solute keeps its protons and ligands. Its vibrations are from one-sided differences of DFT's forces, less the potential's estimate of their anharmonic error. A solute X has the chemical potential of X(H₂O)₁₂, less that of (H₂O)₁₂ at a twelfth of the liquid's concentration. One minimum so stands for the liquid's many arrangements. Bound waters may come off as it relaxes, which leaves more than 12 outer ones, and those further ones are subtracted at water's own chemical potential. The solute's conformation isn't searched again among the waters, so it may keep an inner hydrogen bond that they would really open. A free ligand, or an ion with only water's ligands, usually has the mean of two or three independent searches. Any CCSD(T) value with outer waters is ωB97M-V's, plus what CCSD(T) changes in the reaction without them, in which each proton is for this counted as H₃O⁺ less H₂O. There is none if a species has another form among the waters.", "free_energies": "All methods share the terms for nuclear motion: a rigid rotor with B3LYP-D4's unscaled harmonic vibrations, from differences of its forces, with Grimme's free-rotor entropy for modes under about 100 cm⁻¹. Small imaginary wavenumbers, which waters' nearly free turns often give, count as real. The terms include the spin's multiplicity and the symmetry number, which for a complex and its clusters is that of its donors on the nearest ideal polyhedron, halved if it's chiral and its ligand isn't. A linear complex has the whole molecule's, if that is larger. Other forms, conformers and orbital degeneracy aren't counted. Solutes are at 1 mol/L, and water is the pure liquid.", "stand_ins": "So it searched again, with a closed-shell element standing in for the centre, for the forms and outer waters of [Fe(C₂H₄O₇P₂)(H₂O)₄]²⁻. DFT relaxed both results with the real element, and the second was taken if it was clearly lower or a new form.", "energies": "Final energies are single points by PySCF, in the def2-TZVPD basis with density fitting, in SMD's continuum of water at 25 °C, with SMD18's radii for Br and I and at least 2 Å for each metal. Elements past Kr have def2's scalar-relativistic core potentials, and there is no other relativity, no spin–orbit coupling and no counterpoise correction. The second continuum is C-PCM, with 1.2 times the van der Waals radii (1.32 Å for H, and at least 2.4 Å for metals) and no surface tensions. The values in a vacuum are on the same structures. There most ions with two or more negative charges don't bind their last electrons, which only the basis holds in. Open shells are unrestricted. Several fillings of the centre's open shell were tried where its levels lie close.", "water": "With outer waters, a water molecule's chemical potential is the step from (H₂O)₁₂ to (H₂O)₁₃, by the means of about 16 searches of each. Without them, it's that of one molecule in the continuum, at 55.34 mol/L.", "properties": "Charges, spins and Wiberg's bond orders are of ωB97M-V's orbitals in SMD, in intrinsic atomic orbitals that are built on the free atoms' Hartree–Fock orbitals. The frontier levels are that calculation's too, where the lowest empty one is often a diffuse state, and the dipole is about the centre of mass.", "tests": "Of 464 species that were searched again with twice the starts, 13 came out over 14 kJ/mol lower with outer waters, which is 2.5 powers of ten in a constant, and 13 as much higher. The largest fall was 25 kJ/mol. Of 925 searches of outer waters on ions that had several, 1 ended over 25 kJ/mol above their middle one, or the lower of two. Such a stray is left out, but wouldn't be noticed in a complex with a ligand, which nearly always has only one. In 189 reactions with no outer waters, ωB97M-V/def2-QZVPPD was 2.9 kJ/mol from the main method on average (4.2% of their free energies' mean size). In 189 reactions with no outer waters, ωB97M-V by Psi4 was 0.9 kJ/mol from the main method on average (1.3% of their free energies' mean size).", "runs": "The runs below include those on rival forms, whose warnings needn't apply to the forms that are used."}, "results": [{"model": "with 12 outer waters", "equation": "[Fe(H₂O)₆]²⁺ + C₂H₄O₇P₂⁴⁻ ⇌ [Fe(C₂H₄O₇P₂)(H₂O)₄]²⁻ + 2 H₂O", "known_error": "Against 553 binding constants that were measured, or follow from measured constants, ωB97M-V's values with 12 outer waters were 2.5 powers of ten off on average (50% of their mean size), with a mean error of +1.8. The other methods' average misses were: PBE0-D3(BJ) 3.3, r²SCAN-D4 2.9, CCSD(T) 2.5 (on 131). Between like-charged cases that differ only in the ion or the ligand, the 2741 changes were off by 67% of their measured mean size, and 92% of the 1754 of a power of ten or more had the right sign. Within one oxidation state, the 2708 changes were off by 67% of their measured mean size, and 92% of the 1736 of a power of ten or more had the right sign. The check of ωB97M-V, whose marks were 2 powers of ten, 50% and 85%, was missed. For the 172 with a ligand that we class, like this one, as binding by two donors, the mean error was +2.3, with a standard deviation of 1.8. For the 20 with this case's charges, the mean error was +9.3, with a standard deviation of 4.6. For the 8 with this ion, the mean error was +4.6, with a standard deviation of 3.8. For the 5 with this ligand, the mean error was +2.5, with a standard deviation of 1.8.", "scatter": "Independent searches of one solute's outer waters scatter by about 6 kJ/mol, which here is a standard deviation of about 1.3 in the value.", "log₁₀ K of binding": {"ωB97M-V": 15.0, "PBE0-D3(BJ)": 16.7, "r²SCAN-D4": 16.0}, "agreement": "The 3 methods agree in sign, and span 1.7, or 11% of ωB97M-V's value. They share the structures and the model of the water, whose errors aren't in that spread."}, {"model": "with no outer waters", "equation": "[Fe(H₂O)₆]²⁺ + C₂H₄O₇P₂⁴⁻ ⇌ [Fe(C₂H₄O₇P₂)(H₂O)₄]²⁻ + 2 H₂O", "known_error": "Against 553 binding constants that were measured, or follow from measured constants, ωB97M-V's values with no outer waters were 9.3 powers of ten off on average (185% of their mean size), with a mean error of +9.3. The other methods' average misses were: PBE0-D3(BJ) 10.0, r²SCAN-D4 10.1, LC-ωPBE-D3(BJ) 10.4, CCSD(T) 9.1 (on 188). Between like-charged cases that differ only in the ion or the ligand, the 2741 changes were off by 121% of their measured mean size, and 93% of the 1754 of a power of ten or more had the right sign. Within one oxidation state, the 2708 changes were off by 120% of their measured mean size, and 93% of the 1736 of a power of ten or more had the right sign. The check of ωB97M-V, whose marks were 2 powers of ten, 50% and 85%, was missed. For the 172 with a ligand that we class, like this one, as binding by two donors, the mean error was +9.8, with a standard deviation of 4.6. For the 20 with this case's charges, the mean error was +22.1, with a standard deviation of 4.2. For the 8 with this ion, the mean error was +8.9, with a standard deviation of 8.7. For the 5 with this ligand, the mean error was +17.5, with a standard deviation of 4.3.", "log₁₀ K of binding": {"ωB97M-V": 28.1, "PBE0-D3(BJ)": 30.0, "r²SCAN-D4": 30.1, "LC-ωPBE-D3(BJ)": 29.5}, "agreement": "The 4 methods agree in sign, and span 2.0, or 7% of ωB97M-V's value. They share the structures and the model of the water, whose errors aren't in that spread.", "in_another_continuum": {"ωB97M-V in C-PCM": 43.1}}], "free_energy's_parts_kJ_per_mol": {"ωB97M-V energy in a vacuum": -3069.3, "ωB97M-V SMD solvation": 2906.8, "B3LYP-D4 nuclear motion, with spin and symmetry": 2.2, "total with no outer waters": -160.3, "ωB97M-V change to the model with outer waters": 74.9, "total with 12 outer waters": -85.4}, "species": [{"species": "[Fe(H₂O)₆]²⁺", "spin": "quintet", "spins_tried": ["quintet"], "ωB97M-V_⟨S²⟩": 6.005, "coordination_number": 6, "shape": "octahedral", "bonds_to_the_centre": [{"donor": "H₂O", "B3LYP-D4_lengths_Å": [2.141, 2.148, 2.154, 2.154, 2.155, 2.157], "ωB97M-V_bond_orders": [0.17, 0.17, 0.16, 0.16, 0.16, 0.16]}], "ωB97M-V_charges_e": {"Fe": 1.45, "H₂O, on average": 0.09}, "ωB97M-V_spin_on_the_centre": 3.8, "most_positive_proton": {"on": "O", "ωB97M-V_charge_e": 0.437, "B3LYP-D4_bond_length_Å": 0.971}, "ωB97M-V_levels_eV": {"highest filled": -8.986, "lowest empty": 0.289}, "ωB97M-V_dipole_D": 6.34, "ωB97M-V_SMD_solvation_energy_kJ_per_mol": -913.9, "B3LYP-D4_zero_point_energy_kJ_per_mol": 380.4, "symmetry_number": 24, "searched": {"relaxations by the learned potential": 264, "constitutions ranked by DFT": 10, "forms that DFT began to relax": 6}, "other_forms": [{"form": "[Fe(H₂O)₅]²⁺", "spin": "quintet", "shape": "trigonal bipyramidal", "donors": {"H₂O": 5}, "free_energy_above_it_with_no_outer_waters_kJ_per_mol": {"ωB97M-V": 20.1, "PBE0-D3(BJ)": 16.0, "r²SCAN-D4": 21.0, "LC-ωPBE-D3(BJ)": 14.2}}], "its_clusters_with_outer_waters": [{"hydrogen_bonds_given_to_the_outer_waters": 12, "hydrogen_bonds_taken_from_them": 2, "ωB97M-V_charge_on_them_e": 0.67, "B3LYP-D4_bonds_to_the_centre_Å": {"H₂O": [2.131, 2.146, 2.166, 2.175, 2.197, 2.209]}, "ωB97M-V_chemical_potential_less_that_with_no_outer_waters_kJ_per_mol": -25.3}, {"hydrogen_bonds_given_to_the_outer_waters": 11, "hydrogen_bonds_taken_from_them": 3, "ωB97M-V_charge_on_them_e": 0.6, "B3LYP-D4_bonds_to_the_centre_Å": {"H₂O": [2.154, 2.155, 2.157, 2.172, 2.178, 2.193]}, "ωB97M-V_chemical_potential_less_that_with_no_outer_waters_kJ_per_mol": -16.6}, {"hydrogen_bonds_given_to_the_outer_waters": 12, "hydrogen_bonds_taken_from_them": 3, "ωB97M-V_charge_on_them_e": 0.61, "B3LYP-D4_bonds_to_the_centre_Å": {"H₂O": [2.089, 2.152, 2.157, 2.18, 2.237, 2.241]}, "ωB97M-V_chemical_potential_less_that_with_no_outer_waters_kJ_per_mol": -15.1}]}, {"species": "C₂H₄O₇P₂⁴⁻", "spin": "singlet", "the_ligands'_movable_protons_are_on": {"alcohol O": 1}, "most_positive_proton": {"on": "O", "ωB97M-V_charge_e": 0.375, "B3LYP-D4_bond_length_Å": 0.977}, "ωB97M-V_most_negative_donor's_charge_e": -1.23, "ωB97M-V_levels_eV": {"highest filled": -8.536, "lowest empty": 1.24}, "ωB97M-V_dipole_D": 9.44, "ωB97M-V_SMD_solvation_energy_kJ_per_mol": -3119.6, "B3LYP-D4_zero_point_energy_kJ_per_mol": 216.3, "symmetry_number": 1, "searched": {"relaxations by the learned potential": 264, "constitutions ranked by DFT": 2, "forms that DFT began to relax": 5}, "its_clusters_with_outer_waters": [{"hydrogen_bonds_given_to_the_outer_waters": 0, "hydrogen_bonds_taken_from_them": 15, "ωB97M-V_charge_on_them_e": -1.2, "ωB97M-V_chemical_potential_less_that_with_no_outer_waters_kJ_per_mol": -110.8}, {"hydrogen_bonds_given_to_the_outer_waters": 0, "hydrogen_bonds_taken_from_them": 14, "ωB97M-V_charge_on_them_e": -1.15, "ωB97M-V_chemical_potential_less_that_with_no_outer_waters_kJ_per_mol": -105.7}, {"hydrogen_bonds_given_to_the_outer_waters": 0, "hydrogen_bonds_taken_from_them": 15, "ωB97M-V_charge_on_them_e": -1.21, "ωB97M-V_chemical_potential_less_that_with_no_outer_waters_kJ_per_mol": -111.9}]}, {"species": "[Fe(C₂H₄O₇P₂)(H₂O)₄]²⁻", "spin": "quintet", "spins_tried": ["quintet"], "ωB97M-V_⟨S²⟩": 6.006, "coordination_number": 6, "shape": "octahedral", "opposite_each_other": ["H₂O and H₂O", "H₂O and phosphoryl O of C₂H₄O₇P₂", "H₂O and phosphoryl O of C₂H₄O₇P₂"], "bonds_to_the_centre": [{"donor": "phosphoryl O of C₂H₄O₇P₂", "B3LYP-D4_lengths_Å": [2.012, 2.122], "ωB97M-V_bond_orders": [0.27, 0.19]}, {"donor": "H₂O", "B3LYP-D4_lengths_Å": [2.202, 2.203, 2.216, 2.257], "ωB97M-V_bond_orders": [0.14, 0.14, 0.14, 0.13]}], "ωB97M-V_charges_e": {"Fe": 1.4, "C₂H₄O₇P₂": -3.47, "H₂O, on average": 0.02}, "ωB97M-V_spin_on_the_centre": 3.77, "the_ligands'_movable_protons_are_on": {"alcohol O": 1}, "most_positive_proton": {"on": "O", "ωB97M-V_charge_e": 0.431, "B3LYP-D4_bond_length_Å": 0.971}, "ωB97M-V_levels_eV": {"highest filled": -7.859, "lowest empty": 0.668}, "ωB97M-V_dipole_D": 29.11, "ωB97M-V_SMD_solvation_energy_kJ_per_mol": -1065.2, "B3LYP-D4_zero_point_energy_kJ_per_mol": 477.8, "symmetry_number": 2, "searched": {"relaxations by the learned potential": 1848, "constitutions ranked by DFT": 182, "forms that DFT began to relax": 39}, "other_forms": [{"form": "[Fe(C₂H₅O₇P₂)(OH)(H₂O)₂]²⁻", "spin": "quintet", "shape": "trigonal bipyramidal", "donors": {"phosphoryl O of C₂H₅O₇P₂": 2, "OH": 1, "H₂O": 2}, "the_ligands'_movable_protons_are_on": {"phosphoryl O": 1, "alcohol O": 1}, "free_energy_above_it_with_no_outer_waters_kJ_per_mol": {"ωB97M-V": 7.3, "PBE0-D3(BJ)": 3.5, "r²SCAN-D4": 5.9, "LC-ωPBE-D3(BJ)": 2.1}}, {"form": "[Fe(C₂H₅O₇P₂)(OH)(H₂O)]²⁻", "spin": "quintet", "shape": "tetrahedral", "donors": {"phosphoryl O of C₂H₅O₇P₂": 2, "OH": 1, "H₂O": 1}, "the_ligands'_movable_protons_are_on": {"alcohol O": 1, "phosphoryl O": 1}, "free_energy_above_it_with_no_outer_waters_kJ_per_mol": {"ωB97M-V": 5.5, "PBE0-D3(BJ)": -4.1, "r²SCAN-D4": 3.7, "LC-ωPBE-D3(BJ)": -7.9}}], "B3LYP-D4_harmonic_wavenumbers_cm⁻¹": "33 56 59 78 84 102 109 111 121 144 152 156 187 198 202 226 232 240 251 257 259 267 273 289 292 310 314 336 340 373 401 414 423 449 465 468 478 484 512 519 542 549 556 564 629 786 893 919 957 982 996 1008 1012 1072 1084 1095 1105 1130 1345 1375 1432 1441 1569 1570 1584 1602 2882 2889 3031 3109 3136 3572 3750 3758 3810 3813 3827 3837", "B3LYP-D4_atoms_Å": "Fe 0.000 0.000 0.000; O 0.166 0.222 -1.993; P 0.179 -1.009 -2.951; O 0.123 -0.572 -4.403; O -0.933 -1.993 -2.557; C 1.816 -1.867 -2.693; C 1.790 -3.233 -3.378; O 2.836 -1.064 -3.343; P 2.322 -1.990 -0.883; O 1.053 -1.842 -0.019; O 3.249 -0.765 -0.714; O 3.025 -3.313 -0.647; H 2.787 -3.697 -3.339; H 1.076 -3.908 -2.887; H 1.495 -3.131 -4.435; O -1.153 1.853 0.295; O 1.867 1.140 0.359; O -0.204 -0.306 2.172; O -1.920 -1.145 -0.310; H 3.270 -0.568 -2.619; H -0.732 2.557 0.814; H -2.048 1.765 0.657; H 2.514 0.454 -0.012; H 2.091 1.245 1.295; H -1.107 -0.252 2.524; H 0.121 -1.183 2.432; H -1.983 -1.881 0.317; H -1.632 -1.565 -1.187", "its_clusters_with_outer_waters": [{"hydrogen_bonds_given_to_the_outer_waters": 5, "hydrogen_bonds_taken_from_them": 12, "ωB97M-V_charge_on_them_e": -0.54, "B3LYP-D4_bonds_to_the_centre_Å": {"phosphoryl O of C₂H₄O₇P₂": [2.023, 2.142], "H₂O": [2.134, 2.237, 2.253, 2.272]}, "ωB97M-V_chemical_potential_less_that_with_no_outer_waters_kJ_per_mol": -71.6}], "the_first_cluster's_B3LYP-D4_atoms_Å": "Fe 0.000 0.000 0.000; O 0.201 0.092 -2.130; P 0.086 -1.178 -2.998; O 0.070 -0.833 -4.486; O -1.108 -2.041 -2.578; C 1.637 -2.146 -2.679; C 1.652 -3.438 -3.496; O 2.740 -1.315 -3.121; P 1.913 -2.469 -0.846; O 0.738 -1.883 -0.034; O 3.207 -1.701 -0.554; O 1.979 -3.973 -0.592; H 2.586 -3.992 -3.320; H 0.809 -4.088 -3.232; H 1.586 -3.200 -4.568; O -0.757 1.994 0.068; O 2.093 0.765 0.196; O -0.247 -0.108 2.256; O -2.026 -0.928 -0.333; H 3.297 -1.165 -2.328; H -0.499 2.444 -0.772; H -1.748 1.956 0.058; H 2.623 0.000 -0.133; H 2.313 0.800 1.156; H -1.074 0.261 2.604; H -0.239 -1.060 2.520; H -2.205 -1.711 0.245; H -1.824 -1.338 -1.222; O 2.999 1.110 -4.527; H 2.114 1.397 -4.838; H 2.822 0.271 -4.050; O -2.345 -3.348 0.969; H -1.616 -3.271 1.623; H -1.908 -3.798 0.206; O 0.312 1.726 -5.263; H 0.115 2.240 -4.457; H 0.161 0.782 -4.983; O -0.994 -2.628 -6.189; H -0.602 -1.979 -5.545; H -1.264 -3.377 -5.637; O 2.334 -4.398 2.109; H 2.215 -4.344 1.126; H 2.796 -5.232 2.276; O 0.124 2.685 -2.485; H 0.230 1.691 -2.450; H 1.023 3.039 -2.409; O 0.004 -2.813 2.340; H 0.689 -3.432 2.656; H 0.323 -2.574 1.428; O -3.402 1.386 0.040; H -3.071 0.477 -0.165; H -3.893 1.664 -0.748; O 2.461 0.423 2.929; H 2.864 -0.462 2.747; H 1.496 0.267 2.913; O -0.951 -4.391 -1.210; H -0.017 -4.431 -0.925; H -0.994 -3.560 -1.752; O 3.707 -1.918 2.152; H 3.275 -2.785 2.305; H 3.609 -1.796 1.176; O 4.397 -5.153 -0.985; H 3.519 -4.712 -0.859; H 5.041 -4.442 -0.859"}], "run_times": ["a search by a learned potential (OrbMol-v2, with a cheap continuum), with single points by B3LYP-D4 in C-PCM water in PySCF, 2 runs (3 to 22 atoms): 18 to 228 s each on 8 vCPUs (AMD EPYC).", "relaxation of the likeliest forms by B3LYP-D4 in C-PCM water, in PySCF, 3 runs (15 to 22 atoms): 344 to 1,075 s each on 8 vCPUs (AMD EPYC).", "a search by a learned potential (OrbMol-v2, with a cheap continuum), with single points and forces by B3LYP-D4 in C-PCM water in PySCF (22 atoms): 222 s on 8 vCPUs (AMD EPYC).", "relaxation of the likeliest forms by B3LYP-D4 in C-PCM water, in PySCF (3 atoms): 17 s on 4 vCPUs (AMD EPYC).", "vibrations by B3LYP-D4 in C-PCM water, in PySCF (3 atoms): 5 s on 4 vCPUs (AMD EPYC).", "def2-TZVPD single points in PySCF, in four functionals in SMD water, and in ωB97M-V also in C-PCM and a vacuum, 10 runs (3 to 19 atoms): 11 to 1,565 s each on 4 vCPUs (AMD EPYC, Intel Xeon).", "vibrations by B3LYP-D4 in C-PCM water, in PySCF, 5 runs (15 to 22 atoms): 218 to 1,509 s each on 16 vCPUs (AMD EPYC).", "a search of outer waters by a learned potential (OrbMol-v2, with a cheap continuum), 7 runs (51 to 64 atoms): 600 to 1,395 s each on 32 vCPUs (AMD EPYC, Intel Xeon).", "relaxation with outer waters by B3LYP-D4 in C-PCM water, in PySCF, 6 runs (51 to 55 atoms): 835 to 2,263 s each on 16 vCPUs (AMD EPYC, Intel Xeon).", "vibrations with outer waters by B3LYP-D4 in C-PCM water, in PySCF, 22 runs (51 to 64 atoms): 1,563 to 4,532 s each on 32 vCPUs (AMD EPYC, Intel Xeon).", "def2-TZVPD single points in PySCF, in three functionals in SMD water, 3 runs (55 atoms): 1,197 to 1,349 s each on 16 vCPUs (AMD EPYC, Intel Xeon).", "a search by a learned potential (OrbMol-v2, with a cheap continuum), with single points by B3LYP-D4 in C-PCM water in PySCF, 2 runs (15 to 28 atoms): 89 to 877 s each on 16 vCPUs (Intel Xeon).", "def2-TZVPD single points in PySCF, in three functionals in SMD water, 3 runs (51 atoms): 578 to 748 s each on 32 vCPUs (AMD EPYC, Intel Xeon).", "relaxation of the likeliest forms by B3LYP-D4 in C-PCM water, in PySCF, 6 runs (22 to 28 atoms): 649 to 3,807 s each on 16 vCPUs (AMD EPYC, Intel Xeon).", "a search by a learned potential (OrbMol-v2, with a cheap continuum), with single points and forces by B3LYP-D4 in C-PCM water in PySCF, 2 runs (28 to 31 atoms): 1,323 to 2,171 s each on 16 vCPUs (AMD EPYC).", "a search by a learned potential (OrbMol-v2, with a cheap continuum and a closed-shell stand-in for the centre), with single points by B3LYP-D4 in C-PCM water in PySCF (25 atoms): 905 s on 16 vCPUs (AMD EPYC).", "a search by a learned potential (OrbMol-v2, with a cheap continuum and a closed-shell stand-in for the centre), with single points and forces by B3LYP-D4 in C-PCM water in PySCF, 2 runs (25 to 31 atoms): 1,727 to 3,089 s each on 16 vCPUs (AMD EPYC).", "def2-TZVPD single points in PySCF, in four functionals in SMD water, and in ωB97M-V also in C-PCM and a vacuum, 11 runs (22 to 28 atoms): 785 to 1,619 s each on 8 vCPUs (AMD EPYC).", "vibrations by B3LYP-D4 in C-PCM water, in PySCF, 2 runs (25 to 28 atoms): 924 to 1,671 s each on 32 vCPUs (AMD EPYC).", "relaxation with outer waters by B3LYP-D4 in C-PCM water, in PySCF, 2 runs (64 atoms): 3,458 to 3,548 s each on 32 vCPUs (AMD EPYC).", "a search of outer waters by a learned potential (OrbMol-v2, with a cheap continuum), with a closed-shell stand-in for the centre (64 atoms): 2,038 s on 32 vCPUs (AMD EPYC).", "def2-TZVPD single points in PySCF, in three functionals in SMD water (64 atoms): 1,793 s on 60 vCPUs (Intel Xeon)."]}